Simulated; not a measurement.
{"material": "amorphous SiO₂/largely crystalline HfO₂ with an oxide layer of Tc, at 10.9×10¹⁴ cations/cm²", "family": "thinner and thicker dipole layers between amorphous silica and largely crystalline hafnia", "design": {"dopant": "Tc", "codopant": null, "share": 50, "cations": 12}, "added_cations_1e14_per_cm2": {"Tc": 10.88}, "method": "Learned potentials made this structure. NEP89 quenched the two films, and PET-MAD relaxed them, and then, with every mass set to 25 u, melted the middle of the stack at 5000 K, held it at 3200 K for 4.5 ps, cooled it to 1400 K in 9 ps and then to 100 K, and relaxed it. r²SCAN at 500 eV (PAW, Γ point, dipole correction) then relaxed it for up to 12 steps, towards 0.12 eV/Å. Atoms tagged 0 stayed where the potentials put them, and those tagged 2 moved as one body. The undoped stacks' and crystalline oxides' values were calculated beforehand in the DFT code, with the same PAW files. A threshold shift is the vacuum step of a blank, which is the same stack with a layer of HfO₂, less this stack's. In trials with Tc alone, at eight cations a cell, no chain of bonds joined the silica to the hafnia in 8 of 11 cells. The shift of such a cell is that of two separate faces with the oxide between them, and not of a bonded gate stack. The blank's layer has as many cations as this one. What HSE06 adds to the blank is taken from a blank with eight. No cell was tested for whether bonds still join the silica to the hafnia.", "check_against_measurements": "At this dose the method failed its check. With La, Al and Y, mean shifts from the blank were 0.37 V off, where predicting no shift gives 0.29, though the three came out in the measured order. From the stack with no layer, which wasn't the check's zero, they were 0.20 V off. The measured values were interpolated or scaled from other doses, and the other elements and quantities are unchecked at this one. No measured shift was compared for Tc.", "limits": "There is no silicon channel, gate metal or fixed charge, and the layer was put at the interface by hand. The potentials have no explicit long-range electrostatics. PET-MAD's energies favour large dipoles more than r²SCAN's do, so it probably exaggerates differences between layers. The slab's free faces can set its gap. The melt's height is fixed by an assumed volume for each oxide, which the added thickness mostly repeats.", "note": "This is one small glass. Its step scatters from glass to glass by 0.6 to 1.2 V, depending on the layer, so only the mean of many is a prediction. A state's shares are as the DFT code divides it among the atoms, and another division would give other shares.", "zero_of_the_shifts": "The blank only adds HfO₂ to HfO₂, which should shift nothing, yet its vacuum step lies 0.41 ± 0.05 V from that of the stack with no layer, for an unknown cause. So the zero of these shifts is unsure by about that much, and those from the blank were mostly more negative than the measured ones.", "r2SCAN": {"vacuum_step_hafnia_less_silica_eV": -0.644, "slab_gap_eV": 1.16, "highest_filled_state_shares": {"Si": 0.0, "O": 0.93, "Hf": 0.06, "Tc": 0.0}, "lowest_empty_state_shares": {"Si": 0.0, "O": 0.45, "Hf": 0.04, "Tc": 0.5}, "threshold_shift_V": -1.043, "largest_force_left_eV_per_angstrom": 0.305, "dopants": {"Tc": {"effective_coordination_number": 3.96, "oxygen_bond_angstrom": 1.717, "share_of_its_oxygens_on_Si": 0.04, "share_of_its_oxygens_on_Hf": 0.37}}, "Si_O_Si_bridges": 47, "oxygens_on_one_Si": 2, "O_O_bonds": 0}, "structure_from_the_learned_potentials": {"cell_angstrom": [10.5, 10.5, 35.0], "elements": "Si O Si O O O O O O Si O O O O Si Si O Si O Si O O O O Si O Si Si O O Si O O Si Si Si O O O Si O Si O O O Si Si Si Si O O O O O O O O O O O Si Si O O Si O O Si O O O O Hf O O O O O O O O O O O Hf Hf Hf O Hf O O O O O Hf Hf O O Hf O Hf O O O Hf O O O O Hf Hf O O Hf O O O O Hf Hf O O Hf Hf O O Hf O O Hf O O O Hf Hf O O O Hf O Hf O Hf O O O O Tc O O Tc O Tc O O O O O O Tc O O O O O O O O O O O O Tc O O O Tc O Tc O O O Tc Tc O O O O Tc O O Tc Tc O O O O O", "tags": "111010101100101011100001100001100000100110101101111001101110001000011100111121222112111212221112212122221211222122212111211211122111122112212222111111111111111111111111111111111111111111111111111111", "positions_angstrom": [[5.301, 9.435, 11.316], [10.244, 0.801, 10.011], [2.516, 8.958, 11.3], [9.895, 1.526, 6.024], [6.107, 2.69, 12.105], [2.95, 8.216, 5.302], [3.946, 8.93, 12.071], [3.954, 6.67, 8.726], [8.495, 1.693, 11.747], [8.969, 0.391, 10.913], [7.539, 0.433, 5.255], [5.524, 9.154, 5.227], [1.526, 7.684, 11.564], [8.316, 4.594, 7.667], [8.004, 8.637, 12.537], [4.426, 3.384, 8.55], [3.52, 1.939, 12.319], [7.249, 4.416, 8.856], [1.755, 2.223, 10.429], [0.412, 2.685, 6.567], [1.203, 8.597, 7.213], [1.874, 0.763, 8.191], [1.94, 2.366, 6.15], [7.527, 5.7, 9.836], [8.419, 5.787, 11.2], [10.326, 4.081, 6.002], [7.068, 9.426, 5.697], [8.041, 10.284, 8.296], [0.317, 2.795, 8.196], [5.431, 8.573, 9.934], [2.033, 1.486, 11.85], [9.375, 7.399, 7.247], [2.1, 6.208, 6.796], [9.219, 7.242, 5.63], [4.06, 9.236, 5.956], [2.875, 1.327, 7.001], [0.94, 1.934, 12.957], [3.12, 4.274, 8.221], [8.546, 5.795, 5.304], [7.57, 2.994, 11.462], [6.546, 9.265, 12.321], [1.636, 7.568, 6.023], [7.967, 7.126, 11.981], [5.764, 4.244, 8.196], [7.492, 3.136, 9.839], [4.834, 2.017, 11.363], [8.265, 1.59, 6.132], [4.166, 8.256, 8.958], [0.654, 6.904, 10.411], [4.508, 2.947, 10.093], [7.817, 10.318, 9.884], [0.289, 7.352, 5.097], [3.415, 0.221, 5.957], [10.018, 5.93, 11.0], [2.863, 8.892, 9.708], [9.588, 9.929, 7.961], [8.151, 4.403, 12.032], [5.162, 0.5, 10.908], [9.142, 9.64, 11.948], [7.849, 1.303, 7.711], [10.303, 8.498, 8.01], [2.657, 5.803, 8.27], [1.532, 6.006, 9.408], [7.112, 9.356, 7.329], [8.732, 4.411, 6.123], [4.313, 8.902, 7.507], [8.168, 8.371, 5.095], [0.888, 1.629, 9.19], [1.849, 10.379, 11.686], [10.431, 8.083, 9.557], [4.19, 2.051, 7.647], [7.878, 3.098, 5.631], [5.977, 1.685, 25.707], [0.496, 9.722, 22.51], [0.541, 5.808, 26.304], [2.945, 0.014, 17.654], [0.721, 4.108, 29.904], [7.746, 5.969, 26.201], [4.223, 4.108, 29.904], [0.722, 9.357, 29.904], [9.474, 1.699, 27.894], [4.162, 0.498, 26.273], [6.366, 2.11, 23.073], [7.723, 9.356, 29.903], [4.101, 4.62, 24.1], [9.236, 8.119, 18.638], [5.734, 6.9, 25.755], [4.224, 9.356, 29.904], [2.291, 2.34, 25.825], [5.973, 9.674, 28.084], [5.971, 1.701, 27.895], [9.474, 9.673, 28.083], [5.129, 9.03, 19.656], [2.687, 6.341, 23.754], [9.452, 6.894, 25.712], [2.472, 8.206, 29.475], [4.219, 6.916, 29.842], [5.436, 8.396, 22.251], [9.474, 2.957, 29.477], [8.309, 9.64, 17.717], [4.223, 5.541, 28.374], [7.725, 4.107, 29.905], [7.725, 6.915, 29.844], [4.224, 1.667, 29.851], [1.263, 7.73, 23.244], [2.472, 4.426, 28.086], [2.816, 7.231, 18.754], [7.008, 8.363, 25.389], [9.474, 4.421, 28.082], [5.973, 2.956, 29.478], [9.474, 8.206, 29.475], [7.831, 0.436, 26.308], [0.723, 6.915, 29.848], [4.224, 0.294, 28.378], [2.467, 6.952, 27.89], [4.238, 5.551, 26.292], [0.724, 1.666, 29.85], [1.159, 0.35, 26.238], [9.129, 10.184, 21.855], [2.409, 6.406, 25.787], [2.475, 1.704, 27.896], [6.355, 0.078, 24.423], [2.246, 0.329, 22.389], [2.473, 2.958, 29.479], [9.004, 0.674, 23.96], [1.379, 8.135, 25.302], [2.736, 9.723, 25.439], [5.974, 4.424, 28.086], [5.974, 6.95, 27.892], [9.253, 1.936, 25.68], [4.545, 2.926, 25.153], [2.5, 1.152, 24.18], [0.427, 2.885, 25.904], [7.724, 0.291, 28.377], [0.722, 5.543, 28.374], [2.4, 4.271, 25.133], [8.159, 8.902, 23.072], [7.723, 1.665, 29.846], [0.724, 0.294, 28.378], [1.284, 2.29, 22.011], [7.725, 5.541, 28.375], [9.476, 6.949, 27.892], [5.973, 8.206, 29.474], [2.474, 9.678, 28.087], [7.599, 7.049, 19.123], [4.119, 4.257, 14.832], [5.87, 2.317, 20.352], [1.521, 0.005, 18.526], [2.211, 4.797, 19.766], [3.954, 3.151, 17.552], [1.699, 6.386, 19.668], [9.028, 7.135, 16.635], [5.46, 9.671, 21.171], [7.369, 0.52, 15.4], [1.695, 2.846, 15.613], [2.466, 6.618, 14.983], [1.592, 7.14, 21.255], [10.205, 4.409, 21.062], [5.62, 5.842, 24.124], [8.571, 6.828, 14.998], [7.572, 2.897, 25.639], [8.347, 8.436, 14.135], [9.534, 2.683, 14.967], [1.818, 4.695, 13.133], [6.05, 8.762, 16.249], [4.078, 6.207, 12.774], [4.385, 3.858, 22.242], [9.231, 1.693, 21.218], [4.001, 8.078, 25.776], [2.805, 9.222, 23.424], [7.297, 4.236, 21.697], [9.355, 8.993, 25.496], [0.533, 1.969, 14.761], [1.871, 0.024, 20.255], [9.413, 9.026, 20.334], [9.784, 5.953, 14.255], [4.684, 2.964, 16.048], [4.184, 0.326, 21.635], [5.991, 3.17, 21.792], [7.306, 4.26, 18.708], [5.582, 5.914, 17.398], [7.182, 5.908, 14.936], [6.868, 10.152, 16.754], [3.092, 5.47, 13.924], [0.107, 6.511, 18.91], [5.867, 0.62, 17.709], [0.655, 1.399, 18.171], [9.648, 3.3, 23.534], [7.936, 9.712, 24.66], [6.341, 3.157, 16.189], [7.063, 10.371, 21.182], [10.184, 2.994, 21.954], [6.432, 5.687, 18.837], [10.081, 6.868, 23.809], [5.316, 5.542, 20.105], [4.362, 1.444, 15.403], [0.489, 0.396, 15.358], [0.574, 9.087, 18.08]]}, "structure_after_r2SCAN": {"cell_angstrom": [10.5, 10.5, 35.0], "elements": "Si O Si O O O O O O Si O O O O Si Si O Si O Si O O O O Si O Si Si O O Si O O Si Si Si O O O Si O Si O O O Si Si Si Si O O O O O O O O O O O Si Si O O Si O O Si O O O O Hf O O O O O O O O O O O Hf Hf Hf O Hf O O O O O Hf Hf O O Hf O Hf O O O Hf O O O O Hf Hf O O Hf O O O O Hf Hf O O Hf Hf O O Hf O O Hf O O O Hf Hf O O O Hf O Hf O Hf O O O O Tc O O Tc O Tc O O O O O O Tc O O O O O O O O O O O O Tc O O O Tc O Tc O O O Tc Tc O O O O Tc O O Tc Tc O O O O O", "tags": "111010101100101011100001100001100000100110101101111001101110001000011100111121222112111212221112212122221211222122212111211211122111122112212222111111111111111111111111111111111111111111111111111111", "positions_angstrom": [[5.31, 9.418, 11.319], [10.252, 0.789, 10.006], [2.521, 8.968, 11.298], [9.895, 1.526, 6.024], [6.115, 2.679, 12.095], [2.95, 8.216, 5.302], [3.954, 8.902, 12.065], [3.954, 6.67, 8.726], [8.508, 1.698, 11.735], [8.973, 0.391, 10.907], [7.539, 0.433, 5.255], [5.524, 9.154, 5.227], [1.534, 7.689, 11.544], [8.316, 4.594, 7.667], [8.022, 8.635, 12.541], [4.426, 3.384, 8.55], [3.534, 1.944, 12.313], [7.249, 4.425, 8.859], [1.748, 2.222, 10.439], [0.412, 2.685, 6.567], [1.203, 8.597, 7.213], [1.874, 0.763, 8.191], [1.94, 2.366, 6.15], [7.528, 5.71, 9.835], [8.423, 5.787, 11.198], [10.326, 4.081, 6.002], [7.068, 9.426, 5.697], [8.041, 10.284, 8.296], [0.317, 2.795, 8.196], [5.443, 8.565, 9.929], [2.043, 1.497, 11.866], [9.375, 7.399, 7.247], [2.1, 6.208, 6.796], [9.219, 7.242, 5.63], [4.06, 9.236, 5.956], [2.875, 1.327, 7.001], [0.97, 1.959, 12.994], [3.12, 4.274, 8.221], [8.546, 5.795, 5.304], [7.577, 2.998, 11.459], [6.555, 9.246, 12.324], [1.636, 7.568, 6.023], [8.004, 7.122, 11.998], [5.764, 4.244, 8.196], [7.495, 3.144, 9.836], [4.843, 2.003, 11.355], [8.265, 1.59, 6.132], [4.172, 8.255, 8.96], [0.655, 6.901, 10.406], [4.511, 2.93, 10.085], [7.815, 10.326, 9.881], [0.289, 7.352, 5.097], [3.415, 0.221, 5.957], [10.024, 5.922, 10.997], [2.876, 8.909, 9.706], [9.588, 9.929, 7.961], [8.155, 4.406, 12.026], [5.167, 0.482, 10.911], [9.151, 9.637, 11.934], [7.849, 1.303, 7.711], [10.303, 8.498, 8.01], [2.657, 5.803, 8.27], [1.531, 6.003, 9.402], [7.112, 9.356, 7.329], [8.732, 4.411, 6.123], [4.313, 8.902, 7.507], [8.168, 8.371, 5.095], [0.891, 1.63, 9.194], [1.862, 10.389, 11.698], [10.429, 8.078, 9.553], [4.19, 2.051, 7.647], [7.878, 3.098, 5.631], [5.912, 1.059, 26.246], [0.433, 9.055, 22.954], [0.488, 5.02, 26.792], [2.744, 0.088, 18.147], [0.631, 3.336, 30.391], [7.636, 5.452, 26.591], [4.132, 3.336, 30.391], [0.632, 8.585, 30.392], [9.384, 0.927, 28.382], [4.061, -0.221, 26.743], [6.813, 2.086, 23.023], [7.632, 8.584, 30.391], [4.024, 3.921, 24.482], [9.045, 8.108, 18.925], [5.652, 6.144, 26.232], [4.134, 8.585, 30.392], [2.222, 1.644, 26.326], [5.883, 8.902, 28.572], [5.881, 0.929, 28.382], [9.384, 8.902, 28.571], [5.163, 9.186, 19.851], [2.564, 5.631, 24.2], [9.459, 6.165, 26.136], [2.382, 7.434, 29.962], [4.129, 6.144, 30.329], [5.397, 7.902, 22.22], [9.383, 2.185, 29.964], [8.136, 9.723, 18.121], [4.133, 4.77, 28.861], [7.635, 3.335, 30.392], [7.635, 6.143, 30.332], [4.134, 0.895, 30.339], [1.171, 7.021, 23.684], [2.382, 3.654, 28.573], [2.552, 7.155, 19.162], [6.289, 7.945, 25.541], [9.384, 3.649, 28.569], [5.883, 2.184, 29.965], [9.384, 7.434, 29.963], [7.646, -0.345, 26.755], [0.633, 6.143, 30.336], [4.134, -0.477, 28.866], [2.377, 6.18, 28.378], [4.171, 4.809, 26.759], [0.634, 0.894, 30.338], [0.979, -0.443, 26.754], [9.08, 9.656, 22.442], [2.331, 5.674, 26.255], [2.384, 0.932, 28.384], [6.327, -0.196, 24.683], [2.209, -0.351, 22.921], [2.383, 2.186, 29.966], [8.976, -0.079, 24.497], [1.175, 7.383, 25.776], [2.59, 8.979, 25.971], [5.884, 3.652, 28.574], [5.884, 6.178, 28.38], [9.234, 1.121, 26.193], [4.555, 2.238, 25.49], [2.334, 0.425, 24.729], [0.369, 2.131, 26.472], [7.634, -0.48, 28.864], [0.632, 4.772, 28.862], [2.352, 3.521, 25.565], [7.942, 8.328, 23.482], [7.633, 0.893, 30.334], [0.634, -0.478, 28.865], [1.436, 1.733, 22.585], [7.635, 4.769, 28.862], [9.386, 6.177, 28.38], [5.883, 7.435, 29.962], [2.384, 8.906, 28.575], [7.4, 6.968, 19.078], [4.236, 4.527, 14.778], [5.785, 2.066, 20.473], [1.383, -0.094, 19.09], [1.891, 4.56, 19.684], [4.069, 3.29, 17.458], [1.449, 6.15, 19.922], [9.127, 7.415, 16.746], [5.446, 9.405, 21.488], [7.687, 0.525, 15.609], [1.639, 3.4, 15.433], [2.908, 7.01, 14.21], [1.404, 6.548, 21.636], [10.276, 3.855, 21.724], [5.529, 5.16, 24.567], [8.77, 6.974, 15.121], [7.577, 2.154, 26.167], [8.383, 8.475, 14.142], [9.51, 3.141, 14.731], [2.185, 4.805, 12.752], [6.299, 8.734, 16.216], [4.632, 5.969, 12.347], [4.316, 3.337, 22.563], [9.376, 1.136, 21.773], [3.789, 7.31, 26.314], [2.718, 8.514, 23.929], [6.87, 4.371, 21.55], [8.83, 8.113, 25.97], [0.497, 2.378, 14.735], [1.822, -0.439, 20.764], [9.214, 8.717, 20.732], [10.115, 6.243, 14.459], [4.724, 3.121, 15.924], [4.151, -0.11, 22.221], [5.963, 2.992, 21.87], [6.997, 4.173, 18.67], [5.496, 5.916, 17.206], [7.526, 5.876, 15.066], [6.927, 10.174, 16.853], [3.471, 5.593, 13.509], [-0.14, 6.44, 19.215], [5.706, 0.621, 17.516], [0.518, 1.341, 19.058], [9.748, 2.608, 24.121], [7.575, 9.028, 25.078], [6.394, 3.126, 16.005], [7.021, 10.104, 21.731], [10.326, 2.401, 22.544], [6.193, 5.647, 18.723], [9.983, 6.155, 24.218], [4.963, 5.605, 19.882], [4.204, 1.681, 15.226], [0.394, 0.972, 15.634], [0.393, 9.103, 18.434]]}, "run_times": ["melt and quench of 2 cells with the learned potential PET-MAD, 64 runs (198 atoms): 2,517 to 8,341 s each on 4 vCPUs (AMD EPYC, Intel Xeon).", "r²SCAN relaxation, 91 runs (198 atoms): 390 to 1,770 s each on 16 vCPUs (AMD EPYC, Intel Xeon).", "HSE06 single point (198 atoms): 1,706 s on 16 vCPUs (AMD EPYC).", "r²SCAN relaxation, 2 runs (198 atoms): 1,779 to 1,845 s each on 16 vCPUs (AMD EPYC, Intel Xeon)."]}